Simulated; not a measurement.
{"formula": "CsMgSbTe3", "space_group": "Cmc2_1", "property": "band gap", "method": {"name": "HSE06, without phonons or spin–orbit coupling, but for the values that name the coupling", "program": "dft", "known_error": "In our tests on 27 semiconductors to which it gave under 1 eV, HSE06 missed the measured gap by 0.2 eV on average."}, "notes": ["HSE06's band edges were sought on its k-mesh, at points where the ground state's bands lie at or near their edges, and where its own levels pointed to a narrower gap. So a place that symmetry doesn't fix is usually taken from those bands, and is only rough.", "The change that spin–orbit coupling makes to the gap is from HSE06 made self-consistent with it.", "In our tests on 16 gaps under 4 eV, HSE06 with the coupling was 0.2 eV narrower than measured on average, and it can be 1 eV narrower in an ionic crystal.", "Coordinates of k are in the reciprocal axes of the conventional cell."], "structure": {"cell": {"a": 4.511, "b": 16.737, "c": 11.807}, "sites": [["Cs", "4a", 0, 0.2438, 0], ["Mg", "4a", 0, 0.0414, 0.4933], ["Sb", "4a", 0, 0.4936, 0.7386], ["Te", "4a", 0, 0.1201, 0.6997], ["Te", "4a", 0, 0.1285, 0.2943], ["Te", "4a", 0, 0.441, 0.5039]], "relaxed_in": "r²SCAN+rVV10", "starting_structure": "a calculated one, made by putting other elements into a structure from the Materials Project or the Crystallography Open Database and relaxing it with the learned potential PET-OMat"}, "values": {"band_gap_eV": 0.98, "gap_type": "indirect", "valence_top_at": "near k = (0.24, 0.01, 0)", "conduction_bottom_at": "near k = (0, 0.5, 0)", "least_direct_gap_eV": 1.14, "least_direct_gap_at": "near k = (0.24, 0.01, 0)", "band_gap_with_spin_orbit_eV": 0.9, "least_direct_gap_with_spin_orbit_eV": 1.06}, "ground_state": {"method": "r²SCAN+rVV10", "program": "dft", "energy_above_hull_meV_per_atom": 18, "band_gap_eV": 0.73, "band_gap_with_spin_orbit_eV": 0.67, "magnetic_order": "none"}, "run_times": {"this_property": ["HSE06 single point with band energies (12 atoms, 48 k-points, bands at 3 k-points): 32 s on 32 vCPUs (Intel Xeon).", "HSE06 single point with band energies (12 atoms, 10 k-points, bands at 2 k-points): 11 s on 16 vCPUs (AMD EPYC).", "HSE06+SOC single point with band energies (12 atoms, 10 k-points, bands at 2 k-points): 2.3 min on 32 vCPUs (Intel Xeon).", "Together these used 93 vCPU-minutes."]}}